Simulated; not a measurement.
{"formula": "KMnCr2O8", "space_group": "P-1", "property": "altermagnetism and spin splitting", "method": {"name": "r²SCAN+U (U = 1.7 eV on Mn and 1 eV on Cr)", "program": "dft", "known_error": "Its classing of a given order agreed with a second analysis for all 137 antiferromagnets in our tests, so it is as sure as the calculated order and structure."}, "notes": ["These values belong to the calculated collinear order, which may well not be the real one, and another order would have others.", "The remaining notes are on the crystal's structure and ground state.", "In our tests on oxides, the gap in r²SCAN with a U missed measured ones by 0.5 eV on average, and was about as often too wide as too narrow.", "r²SCAN+U can choose the wrong magnetic order, or give one to a crystal that really has none."], "values": {"is_altermagnet": false, "largest_spin_moment_within_a_sphere_μB": 3.25}, "structure": {"cell": {"a": 4.98, "b": 5.098, "c": 7.724, "alpha": 83.36, "beta": 85.94, "gamma": 66.71}, "sites": [["K", "1a", 0, 0, 0], ["Mn", "1b", 0, 0, 0.5], ["Cr", "2i", 0.3846, 0.3702, 0.2934], ["O", "2i", 0.2486, 0.7928, 0.6883], ["O", "2i", 0.2224, 0.2311, 0.4499], ["O", "2i", 0.2746, 0.713, 0.3138], ["O", "2i", 0.3046, 0.3291, 0.1048]], "relaxed_in": "r²SCAN+U (U = 1.7 eV on Mn and 1 eV on Cr)", "starting_structure": "a calculated one from the Open Quantum Materials Database"}, "ground_state": {"method": "r²SCAN+U", "program": "dft", "energy_above_hull_meV_per_atom": 13, "magnetic_order": "antiferromagnetic"}, "notes_on_the_results": {"notes": ["In the calculated order, spins are opposed in all of the Mn–Mn pairs at 4.98 Å and in all at 5.10 Å. The real crystal's pattern can be another.", "It isn't an altermagnet, since a translation takes one spin's atoms to the other's, which makes the two spins' bands the same at every k-point. None of the orders that were searched is one."]}}